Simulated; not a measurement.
{"subject": "Diffusion of Ti along the Σ11 (113)[1-10] symmetric tilt boundary of W (bcc)", "series": ["Solutes and the host's own atoms diffusing along the Σ11 (113)[1-10] symmetric tilt boundary of W (bcc), in which the moving element changes", "Diffusion of Ti along grain boundaries of W (bcc), in which the boundary changes", "Diffusion of Ti along the Σ11 (113)[1-10] symmetric tilt boundary of metals, in which the host changes"], "method": "Plane-wave PAW r²SCAN, at a cutoff of 360 eV, with no spin–orbit coupling, zero-point energy, tunnelling or entropy. The periodic cell has 168 sites and one defect, 10.0 Å from its images. Its size is fixed, as are the atoms at its second boundary, 13.7 Å away. The perfect crystal's cell has 128 sites, and meshes that are about as dense. A learned potential proposed the defect's forms and the hops between them, some of several atoms at once, within about 4.5 Å of the boundary. An optimiser of ours then relaxed on r²SCAN's forces the forms that might be lowest, and the forms and saddles of the lowest routes, aiming at 0.03 eV/Å, on 4 k-points and with a Gaussian smearing of 0.25 eV. Those runs had no spin. It passed by those of the host's hops that the potential, corrected by the case's DFT results, put about 0.3 eV or more under their route's top. For some lesser hop it found only a path that stays under the route's top, and no saddle. Hops in which atoms pass from site to site in a ring round the cell were left out. Each relaxed hop was traced from end to end, in steps that move no atom by more than about 1 Å, so a short one may have no points but its ends and its top. No frequencies were calculated. Each energy is a single point on 21 k-points, with a search for lower electronic states, extrapolated from a smearing of 0.15 eV. There the program solves a few k-points and interpolates to the rest, and the search's trials take a coarser mesh. The other methods are such single points on r²SCAN's deciding structures, on 21 k-points, scaled to their own volume of W: PBEsol (330 eV, lengths × 0.9952) and RPBE (330 eV, lengths × 1.0091). Lengths, charges and moments are r²SCAN's. A route is a chain of hops that carries Ti on without end, at least partly along the named direction, and its migration barrier is its highest point over that defect's lowest form. A guest and its vacancy or extra atom travel together, within about half the cell's width, so routes on which they part are left out. Each activation energy counts from the lowest state in its own cell, so where the boundary binds the mover it can have a higher one than the crystal and still carry more. An activation energy adds the cost of forming that defect from the lowest state of Ti in the same cell, with the host's atoms taken from or given to the perfect crystal.", "known_errors": "In random cases without a gap, a second search, twice as hard and on another potential, changed the easiest direction's value by 0.03 eV on average (2% of the mean value), and by over 0.1 eV in 4 of 32, and the other direction's by 0.02 eV on average (1% of the mean value), and by over 0.1 eV in 3 of 32. In tests, mostly of metals' grain boundaries, a new search in a cell of about twice the area changed the easiest direction's value by 0.15 eV on average (8% of the mean value), and by over 0.1 eV in 7 of 12, and the other direction's by 0.13 eV on average (6% of the mean value), and by over 0.1 eV in 3 of 11. One ordered boundary or interface at 0 K isn't a real one, which is more disordered and has many routes.", "lab_check": "This sort missed its lab check, of activation energies in metals. Differences between guests in one metal were off by 0.41 eV, or 148% of their measured size. Differences between metals' self-diffusion were off by 0.50 eV, or 54% of their measured size. Most guests' measurements are of the triple product, which includes segregation, and were compared with the route's top over the guest in the perfect crystal. The median of three of our higher-energy boundaries stood for a polycrystal. Each was taken in its easiest direction, though a real polycrystal needs the harder ones too.", "clean_boundary": {"method": "r²SCAN", "crystal": "bcc", "sigma": 11, "disorientation_deg": 50.48, "energy_J_m2": 2.599, "excess_volume_A": 0.32, "work_of_separation_J_m2": 5.39, "roomiest_hole_radius_A": 2.25, "roomiest_hole_radius_in_the_bulk_A": 1.77, "repeat_in_coincidence_cells": 1, "found_by": "A search of 2,566 trials on interatomic potentials, ranked by the learned PET-MAD, varied the grains' slide, the boundary's number of atoms and its repeat, at the crystal's composition. r²SCAN relaxed the lowest candidates, and this is the lowest of those that ended soundly, or the simplest that ties with it."}, "in_the_perfect_crystal": [{"defect": "Ti on a site", "searched": {"PET-MAD": {"starts": 5, "forms": 1}, "r²SCAN": {"forms": 1}}, "forms": [{"form": "A", "Ti": {"neighbours_A": {"W": [2.75, 2.75, 2.75, 2.75, 2.75, 2.75, 2.75, 2.75, 3.16, 3.16, 3.16, 3.16, 3.16, 3.16]}, "next_atom_beyond_those_A": 4.48, "Voronoi_volume_A3": 16.0, "from_the_nearest_W_site_A": 0.0, "Bader_charge_e": 1.28}, "over_the_lowest_form_eV": {"r²SCAN": 0.0}}], "lowest_form_over_the_lowest_state_of_Ti_here_eV": {"r²SCAN": 0.0, "PBEsol": 0.0, "RPBE": 0.0}}, {"defect": "Ti in place of W, with one W vacancy", "searched": {"PET-MAD": {"starts": 25, "forms": 5, "paths": 15}, "r²SCAN": {"forms": 4, "paths": 2, "further_tops_looked_at": 1}}, "forms": [{"form": "A", "Ti": {"neighbours_A": {"W": [2.75, 2.75, 2.75, 2.75, 2.75, 2.75, 2.76, 2.77, 3.16, 3.16, 3.16, 3.16, 3.16, 3.17]}, "next_atom_beyond_those_A": 4.48, "Voronoi_volume_A3": 16.0, "from_the_nearest_W_site_A": 0.0, "Bader_charge_e": 1.28}, "emptiest_W_site_before_it_was_emptied": {"neighbours_A": {"W": [2.74, 2.74, 2.74, 2.74, 2.74, 2.74, 2.74, 2.74, 3.17, 3.17, 3.17, 3.17, 3.17, 3.17]}, "next_atom_beyond_those_A": 4.48, "Voronoi_volume_A3": 15.9}, "nearest_atom_to_that_site_now_A": 2.71, "Ti_to_that_A": 5.25, "over_the_lowest_form_eV": {"r²SCAN": 0.0}}, {"form": "B", "Ti": {"neighbours_A": {"W": [2.75, 2.75, 2.75, 2.75, 2.76, 2.76, 2.76, 2.76, 3.15, 3.15, 3.15, 3.15, 3.16, 3.17]}, "next_atom_beyond_those_A": 4.47, "Voronoi_volume_A3": 16.0, "from_the_nearest_W_site_A": 0.01, "Bader_charge_e": 1.28}, "emptiest_W_site_before_it_was_emptied": {"neighbours_A": {"W": [2.74, 2.74, 2.74, 2.74, 2.74, 2.74, 2.74, 2.74, 3.17, 3.17, 3.17, 3.17, 3.17, 3.17]}, "next_atom_beyond_those_A": 4.48, "Voronoi_volume_A3": 15.9}, "nearest_atom_to_that_site_now_A": 2.71, "Ti_to_that_A": 4.47, "over_the_lowest_form_eV": {"r²SCAN": 0.03}}, {"form": "C", "Ti": {"neighbours_A": {"W": [2.75, 2.75, 2.75, 2.75, 2.75, 2.75, 2.75, 2.79, 3.16, 3.16, 3.16, 3.16, 3.16, 3.16]}, "next_atom_beyond_those_A": 4.48, "Voronoi_volume_A3": 16.0, "from_the_nearest_W_site_A": 0.0, "Bader_charge_e": 1.27}, "emptiest_W_site_before_it_was_emptied": {"neighbours_A": {"W": [2.74, 2.74, 2.74, 2.74, 2.74, 2.74, 2.74, 2.74, 3.17, 3.17, 3.17, 3.17, 3.17, 3.17]}, "next_atom_beyond_those_A": 4.48, "Voronoi_volume_A3": 15.9}, "nearest_atom_to_that_site_now_A": 2.7, "Ti_to_that_A": 5.49, "over_the_lowest_form_eV": {"r²SCAN": 0.1}}, {"form": "D", "Ti": {"neighbours_A": {"W": [2.73, 2.73, 2.73, 2.77, 2.77, 2.78, 2.84, 3.09, 3.09, 3.09, 3.21, 3.21, 3.21]}, "next_atom_beyond_those_A": 4.37, "Voronoi_volume_A3": 17.8, "from_the_nearest_W_site_A": 0.1, "Bader_charge_e": 1.3}, "emptiest_W_site_before_it_was_emptied": {"neighbours_A": {"W": [2.74, 2.74, 2.74, 2.74, 2.74, 2.74, 2.74, 2.74, 3.17, 3.17, 3.17, 3.17, 3.17, 3.17]}, "next_atom_beyond_those_A": 4.48, "Voronoi_volume_A3": 15.9}, "nearest_atom_to_that_site_now_A": 2.64, "Ti_to_that_A": 2.64, "over_the_lowest_form_eV": {"r²SCAN": 0.11}}], "lowest_form_over_the_lowest_state_of_Ti_here_eV": {"r²SCAN": 3.6, "PBEsol": 3.44, "RPBE": 3.23}, "main_hops": [{"hop": 1, "between_forms": ["D", "D"], "atoms_that_move_A": [["Ti", 2.54]], "Ti_at_the_top": {"neighbours_A": {"W": [2.69, 2.69, 2.69, 2.69, 2.69, 2.69]}, "next_atom_beyond_those_A": 3.4, "Voronoi_volume_A3": 19.8, "Bader_charge_e": 1.25}, "top_over_its_two_ends_eV": {"r²SCAN": [1.26, 1.26]}, "top_over_the_lowest_form_eV": {"r²SCAN": 1.38}}, {"hop": 2, "between_forms": ["D", "B"], "atoms_that_move_A": [["W", 2.67]], "W_at_the_top": {"neighbours_A": {"W": [2.67, 2.67, 2.67, 2.69, 2.7, 2.7]}, "next_atom_beyond_those_A": 3.26, "Voronoi_volume_A3": 19.5, "Bader_charge_e": 0.07}, "top_over_its_two_ends_eV": {"r²SCAN": [1.85, 1.94]}, "top_over_the_lowest_form_eV": {"r²SCAN": 1.97}}], "lowest_route_in_any_direction": {"hops_in_a_repeat": 7, "repeat_A": 2.74, "highest_hop": 2, "migration_barrier_eV": {"r²SCAN": 1.97, "PBEsol": 1.85, "RPBE": 1.75}}}, {"defect": "Ti as an interstitial, or on a site beside an interstitial W atom", "not_calculated": "The learned potential put this defect's forms, and any routes that it found, over 1 eV above another's."}], "at_the_boundary": [{"defect": "Ti on a site", "searched": {"PET-MAD": {"starts": 34, "forms": 19}, "r²SCAN": {"forms": 1}}, "forms": [{"form": "A", "Ti": {"height_A": 0.04, "neighbours_A": {"W": [2.7, 3.03, 3.04, 3.05, 3.1, 3.16, 3.16, 3.19, 3.22, 3.23, 3.24, 3.3, 3.31, 3.31, 3.31]}, "next_atom_beyond_those_A": 3.76, "Voronoi_volume_A3": 20.7, "from_the_nearest_W_site_A": 0.24, "Bader_charge_e": 1.4}, "over_the_lowest_form_eV": {"r²SCAN": 0.0}}], "lowest_form_over_the_lowest_state_of_Ti_here_eV": {"r²SCAN": 0.0, "PBEsol": 0.0, "RPBE": 0.0}}, {"defect": "Ti in place of W, with one W vacancy", "searched": {"PET-MAD": {"starts": 292, "forms": 331, "paths": 630}, "r²SCAN": {"forms": 28, "paths": 16, "further_tops_looked_at": 12}}, "forms": [{"form": "A", "Ti": {"height_A": 0.04, "neighbours_A": {"W": [2.75, 2.98, 2.99, 3.03, 3.09, 3.09, 3.15, 3.2, 3.25, 3.26, 3.29, 3.3, 3.35, 3.35, 3.7, 3.71]}, "next_atom_beyond_those_A": 4.32, "Voronoi_volume_A3": 21.2, "from_the_nearest_W_site_A": 0.24, "Bader_charge_e": 1.38}, "emptiest_W_site_before_it_was_emptied": {"height_A": 2.25, "neighbours_A": {"W": [2.53, 2.61, 2.7, 2.73, 2.73, 2.84, 3.05, 3.05, 3.13, 3.17, 3.17]}, "next_atom_beyond_those_A": 3.39, "Voronoi_volume_A3": 17.1}, "nearest_atom_to_that_site_now_A": 1.68, "Ti_to_that_A": 7.11, "host_atoms_well_off_their_sites": 2, "over_the_lowest_form_eV": {"r²SCAN": 0.0}}, {"form": "B", "Ti": {"height_A": 1.59, "neighbours_A": {"W": [2.79, 2.86, 2.98, 2.98, 3.03, 3.03, 3.03, 3.03, 3.16, 3.31, 3.31, 3.39]}, "next_atom_beyond_those_A": 3.61, "Voronoi_volume_A3": 20.8, "from_the_nearest_W_site_A": 0.7, "Bader_charge_e": 1.31}, "emptiest_W_site_before_it_was_emptied": {"height_A": 0.09, "neighbours_A": {"W": [2.53, 2.55, 2.7, 2.7, 2.7, 2.7, 2.77, 2.98, 2.99, 3.0, 3.0]}, "next_atom_beyond_those_A": 4.18, "Voronoi_volume_A3": 15.4}, "nearest_atom_to_that_site_now_A": 1.86, "Ti_to_that_A": 1.86, "over_the_lowest_form_eV": {"r²SCAN": 0.05}}, {"form": "C", "Ti": {"height_A": 3.56, "neighbours_A": {"W": [2.55, 2.71, 2.72, 2.74, 2.77, 2.79, 2.81, 2.95, 3.08, 3.16, 3.17, 3.17, 3.21]}, "next_atom_beyond_those_A": 3.86, "Voronoi_volume_A3": 16.2, "from_the_nearest_W_site_A": 0.08, "Bader_charge_e": 1.22}, "emptiest_W_site_before_it_was_emptied": {"height_A": 0.09, "neighbours_A": {"W": [2.53, 2.55, 2.7, 2.7, 2.7, 2.7, 2.77, 2.98, 2.99, 3.0, 3.0]}, "next_atom_beyond_those_A": 4.18, "Voronoi_volume_A3": 15.4}, "nearest_atom_to_that_site_now_A": 2.03, "Ti_to_that_A": 4.14, "over_the_lowest_form_eV": {"r²SCAN": 0.7}}, {"form": "D", "Ti": {"height_A": 3.39, "neighbours_A": {"W": [2.73, 2.73, 2.76, 2.76, 2.81, 2.81, 2.89, 3.09, 3.09, 3.24, 3.24, 3.27]}, "next_atom_beyond_those_A": 3.63, "Voronoi_volume_A3": 18.6, "from_the_nearest_W_site_A": 0.24, "Bader_charge_e": 1.29}, "emptiest_W_site_before_it_was_emptied": {"height_A": 1.39, "neighbours_A": {"W": [2.61, 2.61, 2.68, 2.68, 2.7, 2.7, 2.76, 3.03, 3.17, 3.17, 3.17, 3.3, 3.3]}, "next_atom_beyond_those_A": 3.91, "Voronoi_volume_A3": 16.1}, "nearest_atom_to_that_site_now_A": 2.38, "Ti_to_that_A": 2.38, "over_the_lowest_form_eV": {"r²SCAN": 0.76}}, {"form": "E", "Ti": {"height_A": 3.57, "neighbours_A": {"W": [2.56, 2.7, 2.72, 2.73, 2.79, 2.82, 2.82, 3.05, 3.15, 3.16, 3.18, 3.25]}, "next_atom_beyond_those_A": 3.48, "Voronoi_volume_A3": 17.1, "from_the_nearest_W_site_A": 0.09, "Bader_charge_e": 1.22}, "emptiest_W_site_before_it_was_emptied": {"height_A": 2.25, "neighbours_A": {"W": [2.53, 2.61, 2.7, 2.73, 2.73, 2.84, 3.05, 3.05, 3.13, 3.17, 3.17]}, "next_atom_beyond_those_A": 3.39, "Voronoi_volume_A3": 17.1}, "nearest_atom_to_that_site_now_A": 1.46, "Ti_to_that_A": 2.65, "host_atoms_well_off_their_sites": 1, "over_the_lowest_form_eV": {"r²SCAN": 0.83}}, {"form": "F", "Ti": {"height_A": 1.02, "neighbours_A": {"W": [2.61, 2.61, 2.7, 2.72, 2.72, 2.79, 2.97, 3.1, 3.17, 3.17, 3.25, 3.25]}, "next_atom_beyond_those_A": 3.65, "Voronoi_volume_A3": 17.8, "from_the_nearest_W_site_A": 0.24, "Bader_charge_e": 1.17}, "emptiest_W_site_before_it_was_emptied": {"height_A": 1.39, "neighbours_A": {"W": [2.61, 2.61, 2.68, 2.68, 2.7, 2.7, 2.76, 3.03, 3.17, 3.17, 3.17, 3.3, 3.3]}, "next_atom_beyond_those_A": 3.91, "Voronoi_volume_A3": 16.1}, "nearest_atom_to_that_site_now_A": 2.42, "Ti_to_that_A": 2.42, "over_the_lowest_form_eV": {"r²SCAN": 0.88}}, {"form": "G", "Ti": {"height_A": 1.34, "neighbours_A": {"W": [2.61, 2.64, 2.71, 2.71, 2.74, 2.77, 2.77, 2.95, 2.95, 3.15, 3.15]}, "next_atom_beyond_those_A": 3.5, "Voronoi_volume_A3": 16.7, "from_the_nearest_W_site_A": 1.08, "Bader_charge_e": 1.26}, "emptiest_W_site_before_it_was_emptied": {"height_A": 1.22, "neighbours_A": {"W": [2.61, 2.62, 2.68, 2.68, 2.7, 2.7, 2.73, 2.91, 3.04, 3.18, 3.18, 3.28, 3.28]}, "next_atom_beyond_those_A": 3.91, "Voronoi_volume_A3": 15.7}, "nearest_atom_to_that_site_now_A": 1.65, "Ti_to_that_A": 1.65, "host_atoms_well_off_their_sites": 3, "over_the_lowest_form_eV": {"r²SCAN": 1.54}}, {"form": "H", "Ti": {"height_A": 2.29, "neighbours_A": {"W": [2.52, 2.59, 2.77, 2.8, 2.85, 2.97, 3.05, 3.06, 3.11]}, "next_atom_beyond_those_A": 3.25, "Voronoi_volume_A3": 18.9, "from_the_nearest_W_site_A": 0.13, "Bader_charge_e": 1.19}, "emptiest_W_site_before_it_was_emptied": {"height_A": 3.63, "neighbours_A": {"W": [2.61, 2.69, 2.73, 2.73, 2.74, 2.74, 2.75, 2.8, 3.13, 3.14, 3.14, 3.21, 3.21]}, "next_atom_beyond_those_A": 4.07, "Voronoi_volume_A3": 15.9}, "nearest_atom_to_that_site_now_A": 2.53, "Ti_to_that_A": 2.6, "over_the_lowest_form_eV": {"r²SCAN": 2.07}}], "lowest_form_over_the_lowest_state_of_Ti_here_eV": {"r²SCAN": 1.91, "PBEsol": 1.85, "RPBE": 1.77}, "main_hops": [{"hop": 1, "between_forms": ["E", "H"], "atoms_that_move_A": [["Ti", 2.53], ["W", 1.13]], "Ti_at_the_top": {"height_A": 2.5, "neighbours_A": {"W": [2.6, 2.61, 2.72, 2.8, 2.8, 2.92, 2.96, 3.12, 3.19]}, "next_atom_beyond_those_A": 3.55, "Voronoi_volume_A3": 19.5, "Bader_charge_e": 1.19}, "top_over_its_two_ends_eV": {"r²SCAN": [1.46, 0.23]}, "top_over_the_lowest_form_eV": {"r²SCAN": 2.29}}, {"hop": 2, "between_forms": ["D", "C"], "atoms_that_move_A": [["W", 2.47]], "W_at_the_top": {"height_A": 0.79, "neighbours_A": {"W": [2.41, 2.49, 2.56, 2.77, 2.82], "Ti": [2.95]}, "next_atom_beyond_those_A": 3.15, "Voronoi_volume_A3": 18.0, "Bader_charge_e": -0.24}, "top_over_its_two_ends_eV": {"r²SCAN": [1.63, 1.69]}, "top_over_the_lowest_form_eV": {"r²SCAN": 2.39}}, {"hop": 3, "between_forms": ["one that isn't listed", "one that isn't listed"], "atoms_that_move_A": [["W", 2.52], ["Ti", 1.85], ["W", 1.39]], "Ti_at_the_top": {"height_A": 0.21, "neighbours_A": {"W": [2.6, 2.69, 2.71, 2.81, 2.85, 2.91, 2.91, 2.94, 2.98, 3.07, 3.28]}, "next_atom_beyond_those_A": 3.66, "Voronoi_volume_A3": 18.0, "Bader_charge_e": 1.24}, "top_over_the_lowest_form_eV": {"r²SCAN": 2.64}}, {"hop": 4, "between_forms": ["G", "one that isn't listed"], "atoms_that_move_A": [["W", 1.7], ["W", 1.38], ["Ti", 0.96]], "Ti_at_the_top": {"height_A": 1.5, "neighbours_A": {"W": [2.44, 2.67, 2.8, 2.8, 2.82, 2.82, 2.88, 3.03, 3.03]}, "next_atom_beyond_those_A": 3.22, "Voronoi_volume_A3": 17.6, "Bader_charge_e": 1.24}, "top_over_the_lowest_form_eV": {"r²SCAN": 2.68}}, {"hop": 5, "between_forms": ["G", "F"], "atoms_that_move_A": [["W", 1.84], ["Ti", 1.55], ["W", 1.26]], "Ti_at_the_top": {"height_A": 1.1, "neighbours_A": {"W": [2.66, 2.66, 2.69, 2.7, 2.88, 2.9, 2.91, 2.99, 3.08, 3.28]}, "next_atom_beyond_those_A": 3.63, "Voronoi_volume_A3": 18.2, "Bader_charge_e": 1.18}, "top_over_its_two_ends_eV": {"r²SCAN": [1.16, 1.82]}, "top_over_the_lowest_form_eV": {"r²SCAN": 2.7}}], "lowest_route_along_[1-10]": {"hops_in_a_repeat": 12, "repeat_A": {"[1-10]": 4.48, "[33-2]": 0.0}, "highest_hop": 2, "migration_barrier_eV": {"r²SCAN": 2.39, "PBEsol": 2.24, "RPBE": 2.24}}, "lowest_route_along_[33-2]": {"hops_in_a_repeat": 20, "repeat_A": {"[1-10]": 2.24, "[33-2]": 7.43}, "highest_hop": 5, "migration_barrier_eV": {"r²SCAN": 2.7, "PBEsol": 2.54, "RPBE": 2.44}}}, {"defect": "Ti as an interstitial, or on a site beside an interstitial W atom", "searched": {"PET-MAD": {"starts": 236, "forms": 105, "paths": 971}, "r²SCAN": {"forms": 18, "paths": 13, "further_tops_looked_at": 23}}, "forms": [{"form": "A", "Ti": {"height_A": 0.06, "neighbours_A": {"W": [2.67, 3.02, 3.07, 3.08, 3.09, 3.16, 3.18, 3.18, 3.24, 3.25, 3.27, 3.29, 3.29, 3.29, 3.36, 3.37]}, "next_atom_beyond_those_A": 3.84, "Voronoi_volume_A3": 20.6, "from_the_nearest_W_site_A": 0.28, "Bader_charge_e": 1.41}, "W_atom_farthest_off_a_site": {"height_A": 0.08, "neighbours_A": {"W": [2.49, 2.58, 2.6, 2.62, 2.69, 2.69, 2.77]}, "next_atom_beyond_those_A": 3.16, "Voronoi_volume_A3": 16.5, "from_the_nearest_W_site_A": 1.31}, "Ti_to_that_A": 5.66, "host_atoms_well_off_their_sites": 2, "over_the_lowest_form_eV": {"r²SCAN": 0.0}}, {"form": "B", "Ti": {"height_A": 1.27, "neighbours_A": {"W": [2.41, 2.57, 2.59, 2.64, 2.64, 2.7, 2.7, 2.88, 3.18, 3.19, 3.19]}, "next_atom_beyond_those_A": 3.72, "Voronoi_volume_A3": 15.2, "from_the_nearest_W_site_A": 1.19, "Bader_charge_e": 1.05}, "W_atom_farthest_off_a_site": {"height_A": 0.48, "neighbours_A": {"W": [2.48, 2.54, 2.57, 2.72, 2.72, 2.86, 3.01, 3.01, 3.1, 3.11, 3.11]}, "next_atom_beyond_those_A": 3.96, "Voronoi_volume_A3": 16.2, "from_the_nearest_W_site_A": 1.5}, "Ti_to_that_A": 5.13, "host_atoms_well_off_their_sites": 3, "over_the_lowest_form_eV": {"r²SCAN": 0.71}}, {"form": "C", "Ti": {"height_A": 0.07, "neighbours_A": {"W": [2.46, 2.54, 2.67, 2.68, 2.75, 2.75, 2.86]}, "next_atom_beyond_those_A": 3.21, "Voronoi_volume_A3": 16.9, "from_the_nearest_W_site_A": 1.1, "Bader_charge_e": 1.15}, "W_atom_farthest_off_a_site": {"height_A": 0.07, "neighbours_A": {"Ti": [2.46], "W": [2.52, 2.52, 2.64, 2.68, 2.68, 2.78, 2.91]}, "next_atom_beyond_those_A": 3.35, "Voronoi_volume_A3": 15.8, "from_the_nearest_W_site_A": 1.45}, "Ti_to_that_A": 2.46, "host_atoms_well_off_their_sites": 1, "over_the_lowest_form_eV": {"r²SCAN": 0.92}}, {"form": "D", "Ti": {"height_A": 1.07, "neighbours_A": {"W": [2.26, 2.54, 2.61, 2.64, 2.65, 2.78, 2.98]}, "next_atom_beyond_those_A": 3.01, "Voronoi_volume_A3": 15.5, "from_the_nearest_W_site_A": 0.91, "Bader_charge_e": 1.01}, "W_atom_farthest_off_a_site": {"height_A": 1.16, "neighbours_A": {"Ti": [2.26], "W": [2.45, 2.66, 2.67, 2.73, 2.76]}, "next_atom_beyond_those_A": 2.96, "Voronoi_volume_A3": 15.6, "from_the_nearest_W_site_A": 1.36}, "Ti_to_that_A": 2.26, "host_atoms_well_off_their_sites": 1, "over_the_lowest_form_eV": {"r²SCAN": 1.0}}, {"form": "E", "Ti": {"height_A": 1.24, "neighbours_A": {"W": [2.65, 2.66, 2.68, 2.69, 2.69, 2.7, 2.7, 2.85, 3.06, 3.14, 3.14, 3.29, 3.29]}, "next_atom_beyond_those_A": 4.01, "Voronoi_volume_A3": 15.7, "from_the_nearest_W_site_A": 0.04, "Bader_charge_e": 1.2}, "W_atom_farthest_off_a_site": {"height_A": 0.26, "neighbours_A": {"W": [2.41, 2.46, 2.52, 2.62, 2.63, 2.68, 2.73, 3.04, 3.05]}, "next_atom_beyond_those_A": 3.67, "Voronoi_volume_A3": 15.1, "from_the_nearest_W_site_A": 1.9}, "Ti_to_that_A": 4.4, "host_atoms_well_off_their_sites": 1, "over_the_lowest_form_eV": {"r²SCAN": 1.96}}], "lowest_form_over_the_lowest_state_of_Ti_here_eV": {"r²SCAN": 1.54, "PBEsol": 1.49, "RPBE": 1.34}, "main_hops": [{"hop": 1, "between_forms": ["C", "D"], "atoms_that_move_A": [["Ti", 3.6], ["W", 1.48], ["W", 1.12]], "Ti_at_the_top": {"height_A": 0.08, "neighbours_A": {"W": [2.38, 2.39, 2.59, 2.6, 2.61, 2.61, 2.65, 3.05, 3.07]}, "next_atom_beyond_those_A": 3.75, "Voronoi_volume_A3": 14.7, "Bader_charge_e": 0.86}, "top_over_its_two_ends_eV": {"r²SCAN": [0.88, 0.81]}, "top_over_the_lowest_form_eV": {"r²SCAN": 1.81}}, {"hop": 2, "between_forms": ["one that isn't listed", "one that isn't listed"], "atoms_that_move_A": [["W", 1.35], ["W", 1.18]], "W_at_the_top": {"height_A": 1.57, "neighbours_A": {"W": [2.43, 2.49, 2.67, 2.79, 2.8, 2.87, 2.87, 2.94, 2.95]}, "next_atom_beyond_those_A": 3.25, "Voronoi_volume_A3": 16.2, "Bader_charge_e": -0.2}, "top_over_the_lowest_form_eV": {"r²SCAN": 2.26}}, {"hop": 3, "between_forms": ["one that isn't listed", "one that isn't listed"], "atoms_that_move_A": [["Ti", 2.51], ["W", 1.49], ["W", 1.27], ["W", 0.95]], "Ti_at_the_top": {"height_A": 0.29, "neighbours_A": {"W": [2.36, 2.42, 2.48, 2.64, 2.67, 2.68, 2.9, 3.08, 3.1]}, "next_atom_beyond_those_A": 3.41, "Voronoi_volume_A3": 15.3, "Bader_charge_e": 0.92}, "top_over_the_lowest_form_eV": {"r²SCAN": 2.3}}, {"hop": 4, "between_forms": ["one that isn't listed", "E"], "atoms_that_move_A": [["W", 1.31], ["W", 1.12]], "W_at_the_top": {"height_A": 1.59, "neighbours_A": {"W": [2.42, 2.49, 2.66, 2.78, 2.79, 2.86, 2.87, 2.93, 2.93]}, "next_atom_beyond_those_A": 3.28, "Voronoi_volume_A3": 16.0, "Bader_charge_e": -0.22}, "top_over_the_lowest_form_eV": {"r²SCAN": 2.31}}, {"hop": 5, "between_forms": ["E", "B"], "atoms_that_move_A": [["W", 1.44], ["Ti", 1.23], ["W", 1.09], ["W", 1.0], ["W", 1.0]], "Ti_at_the_top": {"height_A": 1.33, "neighbours_A": {"W": [2.48, 2.58, 2.66, 2.66, 2.7, 2.83, 2.84, 2.92, 2.92, 2.95, 3.2]}, "next_atom_beyond_those_A": 3.73, "Voronoi_volume_A3": 15.7, "Bader_charge_e": 1.14}, "top_over_its_two_ends_eV": {"r²SCAN": [0.39, 1.64]}, "top_over_the_lowest_form_eV": {"r²SCAN": 2.35}}], "lowest_route_along_[1-10]": {"hops_in_a_repeat": 3, "repeat_A": {"[1-10]": 4.48, "[33-2]": 0.0}, "highest_hop": 1, "migration_barrier_eV": {"r²SCAN": 1.81, "PBEsol": 1.69, "RPBE": 1.88}}, "lowest_route_along_[33-2]": {"hops_in_a_repeat": 11, "repeat_A": {"[1-10]": 2.24, "[33-2]": 7.43}, "highest_hop": 5, "migration_barrier_eV": {"r²SCAN": 2.35, "PBEsol": 2.25, "RPBE": 2.38}}}], "result": {"in the perfect crystal": {"carried_in_r²SCAN_by": "Ti in place of W, with one W vacancy", "activation_energy_eV": {"r²SCAN": 5.57, "PBEsol": 5.29, "RPBE": 4.98}}, "along [1-10]": {"carried_in_r²SCAN_by": "Ti as an interstitial, or on a site beside an interstitial W atom", "activation_energy_eV": {"r²SCAN": 3.35, "PBEsol": 3.18, "RPBE": 3.22}}, "along [33-2]": {"carried_in_r²SCAN_by": "Ti as an interstitial, or on a site beside an interstitial W atom", "activation_energy_eV": {"r²SCAN": 3.89, "PBEsol": 3.74, "RPBE": 3.71}}, "segregation_energy_eV_negative_if_bound": {"r²SCAN": -0.57, "PBEsol": -0.41, "RPBE": -0.51}, "easiest_top_over_the_lowest_state_in_the_perfect_crystal_eV": {"r²SCAN": 2.78, "PBEsol": 2.77, "RPBE": 2.71}, "easiest_direction_less_the_perfect_crystal_eV": {"r²SCAN": -2.22, "PBEsol": -2.11, "RPBE": -1.76}, "agreement": "The methods agree on the sign. In r²SCAN, PBEsol and RPBE the activation energy is lower along the boundary. They span 0.46 eV, or 21% of the largest.", "with_the_segregation_energy_counted": {"about": "That difference plus the segregation energy is the change in the activation energy of the flux of Ti, while it's dilute and in equilibrium with the perfect crystal. A strongly bound one soon fills its sites, and then gains less.", "easiest_direction_less_the_perfect_crystal_eV": {"r²SCAN": -2.79, "PBEsol": -2.52, "RPBE": -2.27}, "agreement": "The methods agree on the sign. In r²SCAN, PBEsol and RPBE that flux has a lower activation energy along the boundary. They span 0.52 eV, or 19% of the largest."}, "log10_rates": {"about": "The common logarithm of (kT/h) exp(−E/kT), per second, with that activation energy as E. The prefactor is assumed, and entropies and correlation are left out, so it may be off by a few powers of ten.", "at_100_C": {"easiest direction": {"r²SCAN": -32.4, "PBEsol": -30.1, "RPBE": -30.6, "spread": 2.3}, "perfect crystal": {"r²SCAN": -62.3, "PBEsol": -58.6, "RPBE": -54.4, "spread": 7.9}}, "at_400_C": {"easiest direction": {"r²SCAN": -11.9, "PBEsol": -10.7, "RPBE": -11.0, "spread": 1.2}, "perfect crystal": {"r²SCAN": -28.6, "PBEsol": -26.5, "RPBE": -24.1, "spread": 4.5}}}}, "structures": {"of": "Ti as an interstitial, or on a site beside an interstitial W atom, at the boundary, relaxed in r²SCAN", "cell_A": [[6.7224, 7.4319, 0.0], [-6.7224, 7.4319, 0.0], [0.0, 0.0, 27.399]], "boundary_at_z_A": 13.7, "symbols": "W W W W W W W W W W W W W W W W W W W W W W W W W W W W W W W W W W W W W W W W W W W W W W W W W W W W W W W W W W W W W W W W W W W W W W W W W W W W W W W W W W W W W W W W W W W W W W W W W W W W W W W W W W W W W W W W W W W W W W W W W W W W W W W W W W W W W W W W W W W W W W W W W W W W W W W W W W W W W W W W W W W W W W W W Ti", "lowest_form_A": [[3.36, 1.73, 0.2], [1.12, 6.44, 1.22], [1.12, 3.72, 1.44], [1.12, 3.67, 25.86], [1.12, 6.42, 26.01], [-1.12, 7.18, 27.31], [-1.12, 4.41, 27.35], [1.12, 9.16, 0.2], [-1.12, 13.87, 1.22], [-1.12, 11.15, 1.44], [-1.12, 11.1, 25.86], [-1.12, 13.86, 26.01], [-3.36, 14.61, 27.31], [-3.36, 11.84, 27.35], [5.6, 9.16, 0.2], [3.36, 13.87, 1.22], [3.36, 11.15, 1.44], [3.36, 11.1, 25.86], [3.36, 13.86, 26.01], [1.12, 14.61, 27.31], [1.12, 11.84, 27.35], [1.12, 1.1, 2.06], [-1.12, 5.73, 2.51], [3.36, 3.06, 2.86], [3.36, 0.38, 3.44], [1.12, 5.06, 3.91], [1.12, 2.4, 4.36], [-1.12, 7.11, 4.86], [-1.12, 4.4, 5.32], [3.36, 1.73, 5.79], [1.12, 6.44, 6.26], [1.12, 3.74, 6.75], [1.12, 1.04, 7.23], [-1.12, 5.75, 7.7], [3.36, 3.08, 8.19], [3.36, 0.38, 8.63], [1.11, 5.08, 9.12], [1.11, 2.41, 9.59], [-1.14, 7.11, 10.03], [-1.16, 4.42, 10.65], [3.36, 1.75, 11.01], [1.02, 6.42, 11.37], [1.05, 3.71, 12.02], [1.15, 1.02, 12.3], [3.38, 0.24, 13.62], [3.37, 2.96, 13.63], [-1.04, 5.67, 13.72], [1.15, 1.0, 14.95], [1.06, 3.69, 15.24], [1.03, 6.41, 15.88], [3.36, 1.73, 16.24], [-1.15, 4.39, 16.61], [-1.14, 7.08, 17.21], [1.12, 2.39, 17.67], [1.11, 5.05, 18.13], [3.36, 0.35, 18.62], [3.36, 3.05, 19.06], [-1.12, 5.72, 19.55], [1.12, 1.01, 20.02], [1.12, 3.71, 20.5], [1.12, 6.4, 20.99], [3.36, 1.7, 21.46], [-1.12, 4.37, 21.94], [-1.12, 7.07, 22.39], [1.12, 2.36, 22.89], [1.12, 5.01, 23.35], [3.36, 0.34, 23.79], [3.36, 3.02, 24.43], [-1.12, 5.68, 24.75], [1.12, 1.07, 25.16], [-1.12, 8.53, 2.06], [-3.36, 13.16, 2.51], [1.12, 10.49, 2.86], [1.12, 7.81, 3.44], [-1.12, 12.49, 3.91], [-1.12, 9.83, 4.36], [-3.36, 14.54, 4.86], [-3.36, 11.84, 5.32], [1.12, 9.16, 5.79], [-1.12, 13.88, 6.26], [-1.12, 11.17, 6.75], [-1.12, 8.47, 7.22], [-3.36, 13.18, 7.7], [1.13, 10.5, 8.18], [1.12, 7.81, 8.62], [-1.12, 12.5, 9.12], [-1.12, 9.85, 9.59], [-3.36, 14.52, 10.03], [-3.37, 11.87, 10.7], [1.13, 9.17, 10.99], [-1.04, 13.86, 11.36], [-1.05, 11.15, 12.01], [-1.15, 8.44, 12.3], [1.06, 7.83, 13.63], [1.17, 10.43, 13.63], [-4.61, 12.86, 13.62], [-1.14, 8.44, 14.95], [-1.05, 11.14, 15.24], [-1.04, 13.84, 15.89], [1.13, 9.15, 16.27], [-3.36, 11.85, 16.56], [-3.36, 14.5, 17.21], [-1.12, 9.82, 17.67], [-1.12, 12.48, 18.14], [1.12, 7.78, 18.64], [1.13, 10.48, 19.08], [-3.36, 13.15, 19.55], [-1.12, 8.44, 20.02], [-1.12, 11.14, 20.51], [-1.12, 13.84, 20.99], [1.12, 9.12, 21.47], [-3.36, 11.8, 21.94], [-3.36, 14.5, 22.39], [-1.12, 9.79, 22.89], [-1.12, 12.44, 23.35], [1.12, 7.78, 23.79], [1.12, 10.45, 24.43], [-3.36, 13.12, 24.75], [-1.12, 8.5, 25.16], [3.36, 8.53, 2.06], [1.12, 13.16, 2.51], [5.6, 10.49, 2.86], [5.6, 7.81, 3.44], [3.36, 12.49, 3.91], [3.36, 9.83, 4.36], [1.12, 14.54, 4.86], [1.12, 11.83, 5.32], [5.6, 9.16, 5.79], [3.36, 13.87, 6.26], [3.36, 11.17, 6.75], [3.36, 8.47, 7.22], [1.12, 13.19, 7.7], [5.6, 10.5, 8.18], [5.6, 7.81, 8.62], [3.36, 12.51, 9.14], [3.36, 9.84, 9.6], [1.14, 14.53, 10.04], [1.16, 11.84, 10.64], [5.59, 9.17, 10.99], [3.37, 13.8, 11.42], [3.36, 11.17, 12.13], [3.36, 8.39, 12.3], [5.66, 7.82, 13.62], [5.56, 10.46, 13.63], [-2.12, 12.88, 13.63], [3.36, 8.38, 14.95], [3.36, 11.16, 15.13], [3.38, 13.78, 15.82], [5.59, 9.15, 16.26], [1.16, 11.82, 16.62], [1.14, 14.51, 17.21], [3.37, 9.82, 17.66], [3.37, 12.49, 18.11], [5.6, 7.78, 18.64], [5.6, 10.48, 19.08], [1.13, 13.16, 19.55], [3.36, 8.44, 20.02], [3.36, 11.14, 20.5], [3.36, 13.84, 20.99], [5.61, 9.13, 21.47], [1.12, 11.8, 21.94], [1.12, 14.5, 22.39], [3.36, 9.79, 22.89], [3.36, 12.44, 23.35], [5.6, 7.77, 23.79], [5.6, 10.45, 24.44], [1.12, 13.12, 24.75], [3.36, 8.5, 25.16], [1.05, -1.77, 13.64]], "top_of_the_easiest_route_A": [[3.36, 1.73, 0.2], [1.12, 6.44, 1.22], [1.12, 3.72, 1.44], [1.12, 3.67, 25.86], [1.12, 6.42, 26.01], [-1.12, 7.18, 27.31], [-1.12, 4.41, 27.35], [1.12, 9.16, 0.2], [-1.12, 13.87, 1.22], [-1.12, 11.15, 1.44], [-1.12, 11.1, 25.86], [-1.12, 13.86, 26.01], [-3.36, 14.61, 27.31], [-3.36, 11.84, 27.35], [5.6, 9.16, 0.2], [3.36, 13.87, 1.22], [3.36, 11.15, 1.44], [3.36, 11.1, 25.86], [3.36, 13.86, 26.01], [1.12, 14.61, 27.31], [1.12, 11.84, 27.35], [1.13, 1.1, 2.06], [-1.11, 5.73, 2.51], [3.37, 3.06, 2.86], [3.38, 0.38, 3.44], [1.13, 5.06, 3.91], [1.14, 2.4, 4.36], [-1.1, 7.11, 4.86], [-1.1, 4.4, 5.32], [3.39, 1.73, 5.79], [1.14, 6.44, 6.26], [1.15, 3.74, 6.75], [1.16, 1.04, 7.22], [-1.08, 5.76, 7.7], [3.4, 3.09, 8.18], [3.4, 0.38, 8.62], [1.17, 5.09, 9.14], [1.17, 2.42, 9.59], [-1.07, 7.12, 10.05], [-1.05, 4.41, 10.59], [3.4, 1.78, 10.99], [1.18, 6.39, 11.46], [1.17, 3.73, 12.1], [1.14, 1.03, 12.3], [3.36, 3.05, 13.64], [-0.91, 5.78, 13.09], [1.09, 1.07, 14.94], [1.07, 3.78, 15.11], [1.07, 6.38, 15.78], [3.32, 1.76, 16.26], [-1.15, 4.42, 16.61], [-1.16, 7.08, 17.22], [1.08, 2.41, 17.65], [1.08, 5.06, 18.09], [3.32, 0.35, 18.63], [3.32, 3.05, 19.07], [-1.15, 5.72, 19.55], [1.08, 1.01, 20.02], [1.09, 3.71, 20.5], [1.1, 6.4, 20.99], [3.34, 1.69, 21.46], [-1.14, 4.36, 21.94], [-1.14, 7.06, 22.39], [1.1, 2.36, 22.89], [1.1, 5.0, 23.35], [3.35, 0.34, 23.79], [3.35, 3.01, 24.43], [-1.13, 5.68, 24.75], [1.11, 1.07, 25.16], [-1.11, 8.53, 2.06], [-3.36, 13.16, 2.51], [1.13, 10.49, 2.86], [1.13, 7.82, 3.44], [-1.11, 12.49, 3.91], [-1.1, 9.83, 4.36], [-3.34, 14.54, 4.86], [-3.34, 11.84, 5.32], [1.14, 9.16, 5.79], [-1.09, 13.87, 6.26], [-1.09, 11.18, 6.76], [-1.09, 8.48, 7.23], [-3.33, 13.18, 7.71], [1.15, 10.51, 8.18], [1.15, 7.81, 8.64], [-1.08, 12.53, 9.15], [-1.09, 9.88, 9.61], [-3.32, 14.53, 10.04], [-3.32, 11.87, 10.7], [1.14, 9.18, 11.0], [-1.08, 13.82, 11.45], [-1.08, 11.24, 12.16], [-1.1, 8.52, 12.32], [1.13, 7.79, 13.63], [1.12, 10.52, 13.67], [-3.36, 13.18, 13.92], [-1.14, 8.44, 14.96], [-1.16, 11.14, 15.17], [-1.17, 13.8, 15.78], [1.07, 9.13, 16.27], [-3.4, 11.83, 16.58], [-3.4, 14.5, 17.19], [-1.16, 9.82, 17.67], [-1.17, 12.49, 18.11], [1.09, 7.77, 18.62], [1.08, 10.47, 19.09], [-3.4, 13.15, 19.54], [-1.15, 8.44, 20.03], [-1.15, 11.14, 20.51], [-1.15, 13.83, 20.98], [1.1, 9.12, 21.47], [-3.38, 11.8, 21.94], [-3.38, 14.5, 22.39], [-1.14, 9.79, 22.89], [-1.14, 12.44, 23.35], [1.11, 7.77, 23.79], [1.11, 10.44, 24.44], [-3.37, 13.12, 24.75], [-1.13, 8.5, 25.16], [3.37, 8.53, 2.06], [1.13, 13.16, 2.51], [5.61, 10.49, 2.86], [5.62, 7.81, 3.44], [3.38, 12.49, 3.91], [3.38, 9.83, 4.35], [1.14, 14.54, 4.86], [1.14, 11.84, 5.32], [5.63, 9.16, 5.79], [3.39, 13.88, 6.26], [3.39, 11.17, 6.74], [3.39, 8.47, 7.21], [1.15, 13.19, 7.7], [5.64, 10.5, 8.17], [5.64, 7.8, 8.63], [3.4, 12.52, 9.1], [3.4, 9.82, 9.55], [1.16, 14.54, 10.03], [1.15, 11.88, 10.66], [5.66, 9.16, 10.98], [3.42, 13.9, 11.35], [3.43, 11.03, 11.83], [3.38, 8.41, 12.29], [5.59, 7.78, 13.6], [5.6, 10.52, 13.6], [0.88, 13.21, 14.16], [3.34, 8.41, 14.94], [3.3, 11.03, 15.42], [3.3, 13.88, 15.9], [5.58, 9.15, 16.25], [1.05, 11.82, 16.67], [1.07, 14.52, 17.2], [3.32, 9.79, 17.7], [3.32, 12.49, 18.15], [5.57, 7.77, 18.61], [5.57, 10.48, 19.07], [1.08, 13.16, 19.55], [3.33, 8.43, 20.03], [3.33, 11.13, 20.51], [3.33, 13.84, 20.99], [5.58, 9.12, 21.46], [1.1, 11.8, 21.94], [1.1, 14.5, 22.39], [3.34, 9.79, 22.89], [3.34, 12.44, 23.36], [5.59, 7.77, 23.79], [5.59, 10.44, 24.43], [1.11, 13.12, 24.75], [3.35, 8.5, 25.16], [3.36, 0.39, 13.63], [3.34, -2.26, 13.62]]}, "run_times": ["search for forms and paths on the learned potential PET-MAD, 30 runs (127 to 169 atoms): 1 to 2,088 s each on 8 vCPUs (AMD EPYC, AMD EPYC 9755, Intel Xeon).", "search for forms and paths on the learned potential PET-MAD, 3 runs (167 to 169 atoms): 26 to 11,380 s each on 16 vCPUs (AMD EPYC 9755).", "force constants on the learned potential PET-MAD, from which DFT's optimiser starts, 30 runs (167 to 169 atoms): 47 to 311 s each on 8 vCPUs (AMD EPYC 9755).", "r²SCAN relaxations of forms, paths and saddles in the DFT code, 36 runs (167 to 169 atoms): 14 to 246 s each on one H100.", "r²SCAN single point, with a search for lower electronic states, in the DFT code, 26 runs (128 to 169 atoms): 39 to 52 s each on one H100.", "PBEsol stresses of the perfect crystal, for its lattice, in the DFT code (1 atoms): 4 s on 16 vCPUs (AMD EPYC).", "PBEsol single point, with a search for lower electronic states, in the DFT code, 10 runs (167 to 169 atoms): 26 to 36 s each on one H100.", "RPBE stresses of the perfect crystal, for its lattice, in the DFT code (1 atoms): 5 s on 16 vCPUs (AMD EPYC).", "RPBE single point, with a search for lower electronic states, in the DFT code, 10 runs (167 to 169 atoms): 27 to 52 s each on one H100.", "PBEsol single point, with a search for lower electronic states, in the DFT code, 2 runs (128 to 168 atoms): 88 to 1,553 s each on 16 vCPUs (AMD EPYC, Intel Xeon).", "RPBE single point, with a search for lower electronic states, in the DFT code, 2 runs (128 to 168 atoms): 81 to 571 s each on 16 vCPUs (AMD EPYC, Intel Xeon).", "r²SCAN relaxations of forms, paths and saddles in the DFT code, 5 runs (127 to 128 atoms): 152 to 631 s each on 8 vCPUs (AMD EPYC).", "PBEsol single point, with a search for lower electronic states, in the DFT code, 4 runs (127 to 128 atoms): 13 to 20 s each on one H200.", "RPBE single point, with a search for lower electronic states, in the DFT code, 4 runs (127 to 128 atoms): 18 to 21 s each on one H200.", "r²SCAN single point, with a search for lower electronic states, in the DFT code, 7 runs (127 to 128 atoms): 248 to 293 s each on 16 vCPUs (AMD EPYC)."]}